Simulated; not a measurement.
{"film": "amorphous In₂O₃", "guest": "Zr", "method": "Plane-wave PAW DFT in our DFT code, at Γ, in fixed periodic cells with one added atom of the guest. Many starts were proposed by a learned potential, and r²SCAN found every structure here, with a cutoff of 330 eV, coarse grids and a held total spin. Energies are single points at those structures, with a free spin and the program's search for lower electronic states, in r²SCAN, r²SCAN+rVV10 and PBEsol at 570 eV, and in HSE06 and DD-PBE0 at 510 eV. (The cutoffs are smooth, and the program's warnings quote their upper ends, 10% higher.) Another method may prefer another site, spin or path than r²SCAN's. DD-PBE0 is PBE0 with 1/ε∞ of exact exchange, here 0.23. A full shell with a wide gap was tested for a magnetic state only in r²SCAN. There is no spin–orbit coupling, and no thermal or zero-point term. A cell's highest filled and lowest empty Kohn–Sham levels are given where they lie at the guest, shifted for its images, which can put them outside the gap.", "cells": "The film is modelled by 6 periodic cells, with no surface, which were chosen from 8 for a low energy and a wide gap. First the learned potential PET-MAD-S 1.6 quenched them from the melt at a median rate of about 60 K/ps, with springs to keep hot anions from pairing. r²SCAN, in an earlier build of our DFT code, then aged each by keeping whichever of over 100 local disturbances lowered it, and r²SCAN+rVV10 relaxed it to zero stress. This record uses 2 of them.", "check_against_measurements": "We found no measured energy of solution or charge level to check these against. Ten ions' bonds in silica, two silicate glasses and As₂Se₃ were a mean of 3.7% from those in X-ray absorption, and mostly too long, which missed our mark of 3%. The measured ions have compensating charges nearby, which these lack, and six are in a glass of another composition.", "known_errors": "Cells scatter by a median 0.14 eV, and in 10 trials another seed's first search moved the stablest energy by a mean of 0.15 eV (each about 6% of a typical one), and at worst by 0.65 eV. In cells four times as large, 9 energies at charge +1 moved by a mean of 0.02 eV (about 1%), 16 at +2 by 0.10 eV (2%), and 10 at higher charges by 0.25 eV (5%), and at worst by 0.53 eV. About a tenth of charged sites have a potential that is centred away from the guest, and can be further off. VASP's r²SCAN, at the same structures, differed from 21 energies of solution by a mean of 0.04 eV (1.5%). A search twice as hard found a site over 0.1 eV lower for 16 of 81 charges, and ended that much higher for 3. Real films have rarer and deeper sites, and other defects, than a few small cells do, and their density may differ.", "film_alone": {"atoms_in_a_cell": {"In": 42, "O": 63}, "density_g_per_cm3": 7.13, "r²SCAN_permittivity_at_Γ_as_a_median_of_three_cells": {"static": 15.25, "optical": 4.4}, "gap_at_Γ_eV": {"r²SCAN": 1.14, "r²SCAN+rVV10": 1.1, "PBEsol": 0.56, "HSE06": 2.1, "DD-PBE0": 2.64}}, "definitions": "An energy of solution is that of moving one atom from its own crystal (hcp Zr, relaxed in each semilocal method on a dense mesh), or from the vacuum, to the lowest site found in a cell. Any electrons go to or from the middle of that method's gap. A real contact sets another Fermi level, and each eV higher adds the charge × 1 eV, so a negative energy needn't mean that the metal dissolves. A charge is the whole cell's, and needn't be the guest's oxidation state. Its images are corrected by Kumagai and Oba's scheme. Charges from 0 to +4 were tried. A learned potential relaxed over 100 starts in a cell, in its voids and its bonds, and at each charge r²SCAN relaxed the lowest few and some others. In cell 1 r²SCAN also started from low sites found there for Pt, Sn and Hf. In cell 2 r²SCAN also started from low sites found there for Ti, Hf and Sn. The guest replaces no atom, so a slow reaction with the film could end lower. A charge has values only if r²SCAN leaves no loose electron, hole or spin in the film in at least half of the cells, though the film's own bonds may take up or give a pair of electrons. A level under 0 or over the gap lies in a band. Two of the film's atoms count as bonded up to 0.33 Å over their covalent radii's sum, unless both are Si, Ge, B or P and they share two or more N, O or C neighbours. A bond is listed as broken or made only if their distance also changes by over 0.5 Å, and a metal's contacts with metals, Si or Ge aren't listed.", "stablest_charge_at_mid-gap": {"r²SCAN": "+4", "r²SCAN+rVV10": "+4", "PBEsol": "+4", "HSE06": "+4", "DD-PBE0": "+4"}, "its_mean_energy_of_solution_eV": {"from_its_crystal": {"r²SCAN": -11.39, "r²SCAN+rVV10": -11.67, "PBEsol": -11.31}, "from_the_free_atom": {"r²SCAN": -17.06, "r²SCAN+rVV10": -17.63, "PBEsol": -18.1, "HSE06": -18.08, "DD-PBE0": -18.1}}, "references'_moments_μB": {"the_free_atom": 4.0}, "methods_agree_on": {"the_sign_from_its_crystal": true, "the_sign_from_the_free_atom": true}, "by_charge": {"+4": {"mean_from_its_crystal_eV": {"r²SCAN": -11.39, "r²SCAN+rVV10": -11.67, "PBEsol": -11.31}, "mean_from_the_free_atom_eV": {"r²SCAN": -17.06, "r²SCAN+rVV10": -17.63, "PBEsol": -18.1, "HSE06": -18.08, "DD-PBE0": -18.1}, "r²SCAN_lowest_sites": {"cell 1": {"from_its_crystal_eV": -11.46, "charge_correction_in_that_eV": 1.1, "film's_bonds_changed": {"broken": {"In–O": 55}, "made": {"In–O": 57}}, "neighbours_Å": "O 1.99, O 2.07, O 2.16, O 2.20, O 2.21, O 2.26, O 2.90", "guest's_Bader_charge_e": 2.68, "cell's_moment_μB": 0, "atoms_within_3.6_Å_of_the_guest_xyz": "O 0.59 -1.40 -1.28; O -1.82 -0.98 -0.19; O 1.86 -0.14 1.09; O -0.90 0.43 1.96; O -1.39 1.65 -0.49; O 1.37 1.33 -1.20; O -0.45 -2.27 1.76; O -1.14 0.27 -2.83; In 3.18 0.07 -0.64; In -2.94 0.35 -1.41; In -0.52 2.43 -2.17; In -2.82 -0.61 1.83; In 0.16 -0.81 3.33; O 1.17 2.86 1.63; In -1.88 -3.06 0.10"}, "cell 2": {"from_its_crystal_eV": -11.33, "charge_correction_in_that_eV": 0.83, "film's_bonds_changed": {"broken": {"In–O": 23}, "made": {"In–O": 23}}, "neighbours_Å": "O 1.96, O 1.97, O 2.03, O 2.04, O 2.15", "guest's_Bader_charge_e": 2.62, "cell's_moment_μB": 0, "atoms_within_3.6_Å_of_the_guest_xyz": "O 0.10 -0.87 1.75; O 1.63 0.24 -1.07; O -0.18 -1.80 -0.90; O -1.93 0.40 -0.52; O 0.12 2.15 -0.13; In -2.38 -1.64 -1.10; In 1.10 2.17 -2.02; O 0.15 1.97 2.65; O 2.70 0.92 1.75; In 1.30 0.09 3.14; In 1.64 2.86 1.17; O -0.63 1.60 -3.11"}}}}, "charges_with_no_value": {"0": "In r²SCAN an electron lies in the film, away from the guest, in most or all of the cells.", "+1": "In r²SCAN an electron lies in the film, away from the guest, in most or all of the cells.", "+2": "In r²SCAN an electron lies in the film, away from the guest, in most or all of the cells.", "+3": "In r²SCAN an electron lies in the film, away from the guest, in most or all of the cells."}, "run_times": ["the guest's starting places, by geometry alone, 2 runs: 7 to 10 s each on 4 vCPUs (AMD EPYC 9755).", "relaxations with a learned potential, and not DFT, 20 runs (106 atoms): 3 to 18 s each on one shared H100.", "relaxations at each charge, in r²SCAN at the searches' cutoff, in our DFT code, 2 runs (106 atoms): 46 to 50 s each on one H100.", "relaxations at each charge, in r²SCAN at the searches' cutoff, in our DFT code, 4 runs (106 atoms): 2 to 140 s each on 4 vCPUs (AMD EPYC 9755).", "single points in r²SCAN, then r²SCAN+rVV10, then PBEsol, with the search for lower states, in our DFT code, 4 runs (105 to 106 atoms): 98 to 255 s each on 8 vCPUs (AMD EPYC, AMD EPYC 9755).", "single points in HSE06, then DD-PBE0, with the search for lower states, in our DFT code, 2 runs (105 atoms): 24 to 28 s each on one H200.", "relaxations of the film with the guest taken out, in r²SCAN at the searches' cutoff, in our DFT code, 3 runs (105 atoms): 193 to 496 s each on 4 vCPUs (AMD EPYC 9755).", "single points in r²SCAN, with the search for lower states, in our DFT code, 3 runs (105 atoms): 58 to 141 s each on 8 vCPUs (AMD EPYC 9755).", "single points in HSE06, then DD-PBE0, with the search for lower states, in our DFT code, 2 runs (106 atoms): 28 to 41 s each on one H100.", "the free atom in r²SCAN, in our DFT code (1 atoms): 1,480 s on 8 vCPUs (AMD EPYC 9755).", "the free atom in r²SCAN+rVV10, in our DFT code (1 atoms): 1,393 s on 8 vCPUs (AMD EPYC 9755).", "the free atom in PBEsol, in our DFT code (1 atoms): 1,204 s on 8 vCPUs (AMD EPYC 9755).", "the free atom in HSE06, in our DFT code (1 atoms): 2,988 s on 8 vCPUs (AMD EPYC 9755).", "the free atom in DD-PBE0, in our DFT code (1 atoms): 1,494 s on 8 vCPUs (AMD EPYC 9755).", "the guest's own crystal, relaxed in r²SCAN, in our DFT code (2 atoms): 22 s on 8 vCPUs (AMD EPYC 9755).", "the guest's own crystal, relaxed in r²SCAN+rVV10, in our DFT code (2 atoms): 23 s on 8 vCPUs (AMD EPYC 9755).", "the guest's own crystal, relaxed in PBEsol, in our DFT code (2 atoms): 19 s on 8 vCPUs (AMD EPYC 9755)."]}